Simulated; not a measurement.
{"formula": "Sr2ScWO6", "space_group": "P-1", "property": "altermagnetism and spin splitting", "method": {"name": "r²SCAN+U (U = 3 eV on W)", "program": "dft", "known_error": "Its classing of a given order agreed with a second analysis for all 137 antiferromagnets in our tests, so it is as sure as the calculated order and structure."}, "notes": ["In the calculated order, spins are opposed in half of the W–W pairs at 5.66 Å and in all at 5.72 Å. The real crystal's pattern can be another.", "The values leave out spin–orbit coupling.", "The remaining notes are on the crystal's structure and ground state.", "The crystal's structure is within 0.1 Å of space group C2/m.", "The gap in r²SCAN+U may be too narrow, but a U on Mo or W can also open a gap in a crystal that is really a metal.", "The magnetic orders were compared without spin–orbit coupling, which is strong on W, and can change which is lowest.", "r²SCAN+U can choose the wrong magnetic order, or give one to a crystal that really has none.", "A U can give moments to a compound with one d electron that really has none, as it does the metal SrVO₃, and VO₂, whose ions really pair.", "With a U, an order of the d orbitals can distort a crystal far more than it really does."], "caution": "The crystal's structure or ground state is in some doubt; see the notes after the results.", "values": {"is_altermagnet": false, "largest_spin_moment_within_a_sphere_μB": 0.41}, "structure": {"cell": {"a": 5.655, "b": 5.661, "c": 5.661, "alpha": 119.35, "beta": 91.4, "gamma": 118.99}, "sites": [["Sr", "2i", 0.2424, 0.492, 0.7506], ["Sc", "1a", 0, 0, 0], ["W", "1f", 0.5, 0, 0.5], ["O", "2i", 0.2179, 0.9992, 0.7091], ["O", "2i", 0.2213, 0.5088, 0.22], ["O", "2i", 0.3267, 0.0613, 0.2598]], "relaxed_in": "r²SCAN+U (U = 3 eV on W)", "starting_structure": "a calculated one from the Open Quantum Materials Database"}, "ground_state": {"method": "r²SCAN+U", "program": "dft", "energy_above_hull_meV_per_atom": 0, "magnetic_order": "antiferromagnetic"}, "notes_on_the_results": {"notes": ["It isn't an altermagnet, since a translation takes one spin's atoms to the other's, which makes the two spins' bands the same at every k-point. None of the orders that were searched is one.", "The remaining notes are on the crystal's structure and ground state.", "The crystal's relaxation began in space group Fm-3m with 10 atoms in the primitive cell, and didn't keep that symmetry.", "The lowest calculated mixture of competing phases rests on the fitted energy of W, with which that metal's compounds are usually off by 0.1 eV for each of its atoms, and seldom by over 0.3. Alloys and other metal-rich compounds of W are left out in r²SCAN+U, and one of them might lower the mixture."]}}